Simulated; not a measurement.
{"formula": "Pd4As", "space_group": "P-42_1c", "property": "relaxed structure and formation energy", "method": {"name": "r²SCAN", "program": "dft", "known_error": "On compounds other than oxides and halides in our tests, it missed measured formation enthalpies by 0.06 eV per atom and volumes by 1.6% on average. Its competing phases and elements may have used any of our builds. Put on one zero, their energies agreed within 0.13 meV per atom in nine of ten, but about one magnetic run in fifty ended in another state."}, "notes": ["A learned potential took the relaxation's first steps, and DFT finished it. No distortion of lower symmetry was looked for, except any that an order of spins or orbitals brings, so the crystal may be unstable against one.", "The hull is built from a list of measured and predicted phases of these elements, in the same method. Most of those were relaxed by a learned potential and then loosely by DFT, which in a few left the potential's cell as it was.", "In our tests the cohesive energies of 22 transition metals missed by 0.4 eV per atom on average, and a compound carries its elements' errors in proportion.", "The states at the Fermi level are averaged over about 0.1 eV."], "values": {"formation_energy_eV_per_atom": -0.3, "energy_above_hull_meV_per_atom": 11, "cohesive_energy_eV_per_atom": 4.15, "band_gap_eV": 0.0, "states_at_fermi_level_per_eV_per_atom": 0.51, "unenhanced_sommerfeld_coefficient_mJ_per_K2_per_mol_of_atoms": 1.2, "density_g_per_cm3": 10.74, "volume_Å3_per_atom": 15.48, "magnetic_order": "none", "dimensions_of_bonding": 3, "is_polar": false, "nearest_neighbours_Å": {"Pd–As": 2.47}, "neighbours": {"Pd": "2 As at 2.47 and 2.50 Å (140° apart) and 10 Pd at 2.75 to 3.11 Å", "As": "8 Pd (4 at 2.47 and 4 at 2.50 Å) [AsPd₈ triangular dodecahedron]"}, "lowest_mixture_of_other_formulas": [{"formula": "Pd5As", "space_group": "C2/m", "share_of_atoms": 0.6, "formation_energy_eV_per_atom": -0.273, "structure_is_from": "the Materials Project"}, {"formula": "Pd3As", "space_group": "I-4", "share_of_atoms": 0.4, "formation_energy_eV_per_atom": -0.368, "structure_is_from": "the Materials Project"}], "energy_above_that_mixture_meV_per_atom": 11}, "structure": {"cell": {"a": 5.209, "c": 5.706}, "sites": [["Pd", "8e", 0.1245, 0.2668, 0.3458], ["As", "2a", 0, 0, 0]], "relaxed_in": "r²SCAN", "before_relaxation": {"source": "a calculated one from the Alexandria database", "space_group": "P-42_1c", "cell": {"a": 5.242, "c": 5.792}, "sites": [["Pd", "8e", 0.1244, 0.2653, 0.3453], ["As", "2a", 0, 0, 0]]}}, "notes_on_the_results": {"notes": ["The formation energy is relative to fcc Pd (ferromagnetic in r²SCAN, unlike the real metal; the moments lower that metal by about 10 meV per Pd atom) and black As (not its usual form).", "Learned potentials relaxed some other structures of this formula and put them higher, and DFT didn't calculate them, so one may still be lower. The nearest are in space groups Pm and I4/mmm, and are estimated to lie about 35 and 185 meV per atom higher.", "The relaxed crystal is itself among the listed phases, one from Alexandria.", "No lower state came from starting with parallel spins."]}, "run_times": {"relaxation_and_ground_state": ["The learned potential PET-MAD, first guess at the structure, which DFT may not use (10 atoms): 9 s on 4 vCPUs (Intel Xeon).", "r²SCAN single point, 5 runs (10 atoms): from 12 s (192 k-points, light settings) to 29 s (588 k-points) on 4 vCPUs (AMD EPYC), summing to 90 s.", "r²SCAN relaxation (10 atoms, 250 k-points, 5 steps): 31 s on 4 vCPUs (AMD EPYC).", "r²SCAN single point with band energies (10 atoms, 288 k-points, bands at 153 k-points): 17 s on 16 vCPUs (AMD EPYC).", "Together these used 13 vCPU-minutes."]}}